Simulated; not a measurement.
{"title": "The resistivity that dilute As adds to Al", "method": "Plane-wave PAW DFT in our DFT code, at 570 eV with a Fermi–Dirac smearing of 0.1 eV. In a small cell of 64 sites, r²SCAN relaxed each defect from one or more shaken starts with no symmetry, and the lowest end was searched for lower electronic and magnetic states in each functional but LAK, which is run without spin, and only where r²SCAN finds no moment. A moment that gains under 0.01 eV is dropped. That form, and up to two within 0.2 eV of it, were then relaxed with their symmetry held in a large cell of 216 sites at the crystal's own lattice, which chose between them. The resistivity is that of a lone defect in the infinite metal, to all orders in the large cell's self-consistent potential (on 4×4×4 k-points), and is averaged over its equivalent sites and orientations. One at.% is one defect for each 100 of the crystal's atoms. PBEsol, RPBE and LAK take the same structure, scaled to their own volume of the crystal. It's the cold, dilute limit, with no phonons, clusters or Kondo effect, and with no spin–orbit coupling unless that is named.", "our tests": "In our r²SCAN tests on about ten symmetric defects in six good metals, a denser mesh or a smearing of 0.04 eV changed the resistivity by at most 2%, and a cell of half the size by at most 4% (or 5% for one very weak scatterer). On 28 impurities' places, about twice as many fresh starts of the same kinds found nothing lower by more than about 0.01 eV, but other kinds of start often did. The functionals' spread is no bound on the error. Where H, B, C, N, O, F, P, S, Cl or Ar stands for a host atom, it was also searched from farther off that site. That found a lower form or pair at about one site in five, as their records say. Other guests had that search only in a few roomy hosts. About 600 of the searched sites also had a wider search in VASP, which led to a still lower form or pair at about 4% of them, so some of the rest probably have one too.", "lab check": "This method passed its lab check on elemental metals. The main method differed from the measured residual resistivities of 67 solutes and vacancies, in 12 elemental metals, by 30% on average, where our limit for passing is 35%. The 6 vacancies were off by a factor of 1.6 on average (5 too high), and the 12 solutes in cobalt by a factor of 1.6 on average (11 too low). The worst was a magnetic solute, too low by a factor of 4.9 in r²SCAN, but within a quarter in three other functionals. The main method differed from 6 less certain values, among them Ru's only two, by a factor of 2.3 on average. We found no measurement for Rh, Ir or a compound.", "host": {"formula": "Al", "structure": "fcc", "space group": "Fm-3m (225)", "a, b and c in r²SCAN, Å": [3.995, 3.995, 3.995]}, "defects": [{"defect": "As on the Al site", "the added resistivity in the dilute limit, in µΩ·cm per at.%, as a mean over directions": {"r²SCAN": 2.2, "PBEsol": 1.77, "RPBE": 1.77, "LAK": 2.22}, "the methods' range, as % of their mean": 23, "that resistivity from the small cell, in r²SCAN": {"relaxed": 2.21, "with the host's atoms left on their sites": 2.23}, "the relaxed defect, in r²SCAN": {"nearest atoms' distances from it, Å (and those of their sites in the perfect crystal)": ["12 Al at 2.85 (2.83)"], "largest move of a host atom, Å": 0.03, "swelling of the crystal at a fixed number of sites, Å³, from the stress": 3.4}, "search": {"starts": 1}}], "series": ["The resistivity of As in place of an atom in conductors for wiring", "The resistivity of foreign atoms on the Al site of Al"], "structures, in r²SCAN": {"crystal": {"primitive vectors, Å": [[0.0, 1.9977, 1.9977], [1.9977, 0.0, 1.9977], [1.9977, 1.9977, 0.0]], "atoms, Å": ["Al 0 0 0"], "supercell, in primitive vectors": [[6, 0, 0], [0, 6, 0], [0, 0, 6]]}, "As on the Al site": {"place in the crystal, Å": [0.0, 0.0, 0.0], "nearest atoms, from there": ["As 0 0 0", "Al 2.016 2.016 0", "Al -2.016 -2.016 0", "Al 2.016 0 2.016", "Al 0 -2.016 2.016", "Al -2.016 0 -2.016", "Al 0 2.016 -2.016", "Al 0 2.016 2.016", "Al -2.016 0 2.016", "Al -2.016 2.016 0", "Al 0 -2.016 -2.016", "Al 2.016 0 -2.016", "Al 2.016 -2.016 0", "Al 0 0 3.984", "Al 0 3.984 0", "Al -3.984 0 0", "Al 3.984 0 0", "Al 0 -3.984 0", "Al 0 0 -3.984"]}}, "run_times": ["r²SCAN relaxation of the perfect crystal in our DFT code (1 atoms): 3 s on 8 vCPUs (AMD EPYC).", "r²SCAN relaxations from several starts, without symmetry, in our DFT code (64 atoms): 101 s on 16 vCPUs (AMD EPYC).", "r²SCAN search for lower electronic states in our DFT code (64 atoms): 85 s on 16 vCPUs (AMD EPYC 9755).", "PBEsol stresses of the perfect crystal, for its volume, in our DFT code (1 atoms): 5 s on 8 vCPUs (AMD EPYC).", "PBEsol search for lower electronic states in our DFT code (64 atoms): 62 s on 16 vCPUs (Intel Xeon 6975P-C).", "RPBE stresses of the perfect crystal, for its volume, in our DFT code (1 atoms): 6 s on 8 vCPUs (AMD EPYC).", "RPBE search for lower electronic states in our DFT code (64 atoms): 61 s on 16 vCPUs (Intel Xeon 6975P-C).", "r²SCAN relaxation in our DFT code (216 atoms): 53 s on 16 vCPUs (Intel Xeon 6975P-C).", "r²SCAN residual resistivity in our DFT code, 3 runs (64 to 216 atoms): 70 to 288 s each on 16 vCPUs (Intel Xeon 6975P-C).", "PBEsol residual resistivity in our DFT code (216 atoms): 304 s on 16 vCPUs (AMD EPYC 9755).", "RPBE residual resistivity in our DFT code (216 atoms): 241 s on 16 vCPUs (Intel Xeon 6975P-C).", "LAK stresses of the perfect crystal, for its volume, in our DFT code (1 atoms): 6 s on 8 vCPUs (AMD EPYC).", "LAK residual resistivity in our DFT code (216 atoms): 338 s on 16 vCPUs (AMD EPYC 9755).", "r²SCAN single point on the perfect supercell in our DFT code, 2 runs (64 to 216 atoms): 6 to 13 s each on 16 vCPUs (AMD EPYC).", "PBEsol single point on the perfect supercell in our DFT code (216 atoms): 13 s on 16 vCPUs (AMD EPYC).", "RPBE single point on the perfect supercell in our DFT code (216 atoms): 14 s on 16 vCPUs (AMD EPYC).", "r²SCAN stresses of the perfect crystal, for its volume, in our DFT code (1 atoms): 4 s on 8 vCPUs (AMD EPYC)."]}